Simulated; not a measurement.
{"formula": "Ca2IrAl3", "space_group": "R-3m", "property": "plasma frequency and Fermi velocity", "method": {"name": "r²SCAN", "program": "The DFT code and BoltzTraP2 26.3.1", "known_error": "In our tests on 28 metals, its plasma frequencies missed the measured ones by 13% in the median and were mostly too high, most of all in the magnets Fe and FeSn, at 1.7 and 2.6 times the measured."}, "notes": ["BoltzTraP2 interpolated the bands from 189 irreducible k-points. The sums over the Fermi surface are at 300 K, without spin–orbit coupling. The plasma frequency is Drude's, unscreened. All electrons are taken to have one mean free path λ, which isn't calculated. Correlations that make electrons heavier are left out."], "caution": "The crystal's structure or ground state is in some doubt; see the notes after the results.", "structure": {"cell": {"a": 5.502, "c": 13.283}, "sites": [["Ca", "6c", 0, 0, 0.3722], ["Ir", "3a", 0, 0, 0], ["Al", "9d", 0.5, 0, 0.5]], "relaxed_in": "r²SCAN", "starting_structure": "a calculated one from the Alexandria database"}, "values": {"plasma_frequency_eV": 4.5, "rms_fermi_velocity_1e5_m_per_s": 5.77, "resistivity_times_mean_free_path_1e-16_ohm_m2": 15.2, "lowest_plasma_frequency_eV": 4.15, "highest_plasma_frequency_eV": 5.13, "resistivity_times_mean_free_path_along_best_axis_1e-16_ohm_m2": 12.2, "resistivity_times_mean_free_path_along_worst_axis_1e-16_ohm_m2": 17.3}, "ground_state": {"method": "r²SCAN", "program": "dft", "energy_above_hull_meV_per_atom": 94, "magnetic_order": "none"}, "notes_on_the_results": {"notes": ["The plasma frequency is 4.15 eV in the ab plane and 5.13 along c, with a root mean square of 4.50. On their own k-mesh, these sums have 0.45 states per eV and atom at the Fermi level.", "The resistivity times λ is 17.3 × 10⁻¹⁶ Ω m² in the ab plane and 12.2 along c, with a harmonic mean of 15.2.", "The remaining notes are on the crystal's structure and ground state.", "The crystal lies 94 meV per atom above another structure of this formula, one from OQMD in space group P6_3/mmc."]}, "run_times": {"this_property": ["r²SCAN single point with band energies, 2 runs (6 atoms, 7×7×7 k-mesh): 17 s (bands at 85 k-points) and 20 s (bands at 189 k-points) on 4 vCPUs (Intel Xeon).", "r²SCAN single point with band energies (6 atoms, 7×7×7 k-mesh, bands at 320 k-points): 13 s on 16 vCPUs (Intel Xeon).", "BoltzTraP2, band interpolation and Boltzmann transport, 2 runs (6 atoms, 4 bands): 7 s (85 irreducible k-points) and 8 s (189 irreducible k-points) on 4 vCPUs (AMD EPYC).", "Together these used 6.9 vCPU-minutes."]}}